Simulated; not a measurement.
{"formula": "C10H18FN7STe", "space_group": "P-1", "property": "Bader charges", "method": {"name": "r²SCAN+rVV10, with Bader's analysis of the density", "program": "our DFT code", "known_error": "In our tests on over 100 crystals, our DFT code's and VASP's mean charges of an element differed by 0.01 e in the median, and by about 0.3 e at most, in perchlorates, where our DFT code's match a calculation with all the electrons."}, "notes": ["Sites are numbered by element in the order of the structure's list, and are given only where an element's atoms differ by 0.05 e or more.", "A Bader charge is not an oxidation state: in a salt it's usually smaller, and in an alloy it also counts how the atoms share the space.", "Our own script averages the atoms' charges, and gives any maximum of the density on a bond between two like atoms of a non-metal or metalloid to those atoms.", "The values leave out spin–orbit coupling.", "The remaining notes are on the crystal's structure and ground state.", "In a crystal of molecules, the gap in r²SCAN+rVV10 was typically 35 to 45% narrower than by G₀W₀ in our tests."], "structure": {"cell": {"a": 7.608, "b": 9.65, "c": 10.768, "alpha": 77.31, "beta": 82.47, "gamma": 82.49}, "sites": [["C", "2i", -0.0009, 0.3243, 0.4062], ["C", "2i", 0.077, 0.7591, 0.1238], ["C", "2i", 0.1168, 0.7836, 0.5388], ["C", "2i", 0.1858, 0.0658, 0.8488], ["C", "2i", 0.2482, 0.8134, 0.6139], ["C", "2i", 0.2605, 0.7366, 0.7426], ["C", "2i", 0.2628, 0.3698, 0.0659], ["C", "2i", 0.3222, 0.3211, 0.596], ["C", "2i", 0.4643, 0.5917, 0.2996], ["C", "2i", 0.4782, 0.1884, 0.983], ["H", "2i", 0.0986, 0.7877, 0.0193], ["H", "2i", 0.1236, 0.6469, 0.1563], ["H", "2i", 0.0957, 0.0094, 0.8116], ["H", "2i", 0.1486, 0.8253, 0.1654], ["H", "2i", 0.1929, 0.0207, 0.9509], ["H", "2i", 0.1719, 0.4643, 0.0346], ["H", "2i", 0.1915, 0.2882, 0.1327], ["H", "2i", 0.224, 0.2456, 0.6078], ["H", "2i", 0.2617, 0.4284, 0.5559], ["H", "2i", 0.3179, 0.0563, 0.7963], ["H", "2i", 0.3665, 0.4, 0.1128], ["H", "2i", 0.3508, 0.637, 0.3563], ["H", "2i", 0.4147, 0.1047, 0.0529], ["H", "2i", 0.4339, 0.2909, 0.5294], ["H", "2i", 0.4227, 0.5876, 0.2079], ["H", "2i", 0.4127, 0.7801, 0.9766], ["H", "2i", 0.4697, 0.8494, 0.1041], ["H", "2i", 0.4947, 0.5172, 0.6505], ["N", "2i", 0.0876, 0.414, 0.3567], ["N", "2i", 0.1098, 0.855, 0.4213], ["N", "2i", 0.1117, 0.2158, 0.8296], ["N", "2i", 0.2739, 0.6713, 0.8455], ["N", "2i", 0.3558, 0.9081, 0.5598], ["N", "2i", 0.3499, 0.3149, 0.9538], ["N", "2i", 0.3936, 0.3145, 0.7178], ["Te", "2i", 0.2969, 0.9926, 0.3743], ["S", "2i", 0.2289, 0.3434, 0.8347], ["F", "2i", 0.1761, 0.0432, 0.1995]], "relaxed_in": "r²SCAN+rVV10", "starting_structure": "a measured one from the Crystallography Open Database"}, "values": {"mean_charges_e": {"C": 0.52, "H": 0.06, "N": -1.27, "Te": 1.43, "S": 1.95, "F": -0.78}, "charges_of_unlike_sites_e": {"C1": 0.93, "C2": 0.3, "C3": 0.76, "C4": 0.28, "C5": 0.8, "C6": 0.93, "C7": 0.3, "C8": 0.3, "C9": 0.31, "C10": 0.28, "H1": 0.04, "H2": 0.05, "H3": 0.11, "H4": 0.1, "H5": 0.04, "H6": 0.06, "H7": 0.08, "H8": 0.08, "H9": 0.03, "H10": 0.05, "H11": 0.05, "H12": 0.06, "H13": 0.07, "H14": 0.05, "H15": 0.06, "H16": 0.07, "H17": 0.06, "H18": 0.02, "N1": -1.25, "N2": -1.19, "N3": -1.36, "N4": -1.27, "N5": -1.23, "N6": -1.36, "N7": -1.19}, "mean_basin_volumes_Å3": {"C": 9.2, "H": 6.2, "N": 16.0, "Te": 29.6, "S": 13.7, "F": 17.2}}, "ground_state": {"method": "r²SCAN+rVV10", "program": "our DFT code", "energy_above_hull_meV_per_atom": 324, "magnetic_order": "none"}, "notes_on_the_results": {"notes": ["The remaining notes are on the crystal's structure and ground state.", "Its volume ends 6% smaller than in the measured structure from which it began. The calculation leaves out thermal and zero-point expansion."]}, "run_times": {"this_property": ["Our DFT code, r²SCAN+rVV10 single point with Bader charges (76 atoms, 60 k-points): 42 s on 16 vCPUs (Intel Xeon)."]}}